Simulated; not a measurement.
{"formula": "LiYMg2S4", "space_group": "P2/m", "property": "orbital make-up of the electronic states", "method": {"name": "r²SCAN, with Löwdin's projections of the states", "program": "our DFT code", "known_error": "In our tests on 61 crystals, our DFT code and VASP agreed within 0.05 eV on a centre and 1 point on a share nine times in ten, but another choice of orbitals often changes a share by 10 to 60% of itself, and typically moves a centre by 0.1 eV, or by 0.3 for an early metal's d and 0.7 for a metal's p."}, "notes": ["Our DFT code projects the states on free atoms' orbitals, made orthogonal by Löwdin's method, and our own script averages over energy, so counts and shares are approximate.", "A shell's centre is the mean energy of the middle 80% of its filled states, over all its element's atoms, and its marks are the means around their 10% and 90% points. Its count includes its share of the bonds, so a formally empty shell has one too.", "Energies are from the valence-band top, and states are counted down to −17 eV. A shell may have gaps between its marks, so its centre is a mean and needn't be a level. Weight in a distant band can pull a mark far out, and the centre too.", "The shares of the highest filled and the lowest empty state are means over any states that are degenerate with them. Those within 0.3 eV can differ, since a flatter band nearby can outweigh that state.", "The rest of the states lies in shells that aren't named, such as most elements' outer s, or in no orbital, as between the atoms. Most metals' empty p shells aren't projected on, so their neighbours' counts and shares take in part of that weight.", "The d shell of Y is wide enough to take in part of the neighbours' states, so its weight in the filled states can be too high.", "The remaining notes are on the crystal's structure and ground state.", "The gap in r²SCAN is typically 20 to 30% too narrow, by our tests."], "structure": {"cell": {"a": 6.446, "b": 3.806, "c": 6.502, "beta": 108.39}, "sites": [["Li", "1a", 0, 0, 0], ["Y", "1e", 0.5, 0.5, 0], ["Mg", "1f", 0, 0.5, 0.5], ["Mg", "1g", 0.5, 0, 0.5], ["S", "2m", 0.2424, 0, 0.7431], ["S", "2n", 0.2543, 0.5, 0.2662]], "relaxed_in": "r²SCAN", "starting_structure": "a calculated one from the Alexandria database"}, "values": {"filled_shells": {"Y 4d": {"electrons_per_atom": 1.8, "centre_eV": null, "lower_mark_eV": null, "upper_mark_eV": -1.2}, "S 3p": {"electrons_per_atom": 5.2, "centre_eV": -1.99, "lower_mark_eV": -3.7, "upper_mark_eV": -0.5}}, "shares_within_0.3_eV_of_the_valence_band_top_percent": {"S 3p": 97, "Y 4d": 1, "the rest": 2}, "shares_within_0.3_eV_of_the_conduction_band_bottom_percent": {"Y 4d": 80, "S 3p": 7, "the rest": 12}, "shares_of_the_highest_filled_state_percent": {"S 3p": 98, "the rest": 2}, "shares_of_the_lowest_empty_state_percent": {"Y 4d": 81, "S 3p": 6, "the rest": 13}}, "ground_state": {"method": "r²SCAN", "program": "our DFT code", "energy_above_hull_meV_per_atom": 26, "magnetic_order": "none"}, "notes_on_the_results": {"notes": ["Part of Y 4d lies far down, among the s bands, which pull its lower mark down to −11.8 eV, and can pull its centre too, which comes out at −3.72 eV, so neither is given as a value."]}, "run_times": {"this_property": ["Our DFT code, r²SCAN single point with density of states (8 atoms, 112 k-points, 1,215-point k-mesh for the density of states): 18 s on 16 vCPUs (Intel Xeon)."]}}